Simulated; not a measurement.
{"formula": "TaMoO5", "space_group": "C2/c", "property": "refractive index and optical absorption", "method": {"name": "r²SCAN+U by independent particles, moved to HSE06's gap, without excitons, local fields, phonons or spin–orbit coupling", "program": "dft", "known_error": "We have no test on magnets, and in our tests on 54 other crystals with direct gaps over 1.2 eV, it missed the refractive index measured below the gap by 3% on average."}, "notes": ["Those differ slightly, which adds to the error of any difference between the runs, and can by itself fail a check.", "In a magnet one shift for all transitions is crude, and those within an ion's own shell, which colour many such crystals, are missing.", "Spin–orbit coupling, which is left out, may change the gap and this spectrum.", "The onsets share the error of HSE06's gap. In our one test on a magnet of a 4d or 5d metal HSE06's gap was about 2 eV wider than the measured one, and in 44 magnetic insulators of 3d metals it missed by 0.7 eV on average.", "Coordinates of k are in the reciprocal axes of the conventional cell.", "The remaining notes are on the crystal's structure and ground state.", "The gap in r²SCAN+U may be too narrow, but a U on Mo or W can also open a gap in a crystal that is really a metal.", "r²SCAN+U can choose the wrong magnetic order, or give one to a crystal that really has none.", "A U can give moments to a compound with one d electron that really has none, as it does the metal SrVO₃, and VO₂, whose ions really pair."], "caution": "Some of these results are doubtful; see the notes after them.", "values": {"refractive_index_at_long_wavelengths": 2.52, "electronic_permittivity": 6.36, "refractive_index_at_589_nm": 2.75, "refractive_index_at_589_nm_by_polarisation": {"along c": 2.42, "along b": 2.6, "perpendicular to the bc plane": 3.18}, "birefringence_at_long_wavelengths": 0.562, "birefringence_at_589_nm": 0.756, "abbe_number": null, "onset_of_direct_absorption_at_1_per_μm_eV": 1.84, "onset_above_band_gap_eV": 0.34, "onset_of_direct_absorption_at_10_per_μm_eV": 3.05, "direct_absorption_at_589_nm_per_μm": 1.1, "efficiency_of_an_ideal_solar_cell_0.5_μm_thick_by_direct_absorption_percent": 18.5}, "structure": {"cell": {"a": 8.416, "b": 6.228, "c": 7.149, "beta": 115.06}, "sites": [["Ta", "4e", 0, 0.4705, 0.25], ["Mo", "4a", 0, 0, 0], ["O", "4e", 0, 0.1411, 0.25], ["O", "8f", 0.0171, 0.3168, 0.9534], ["O", "8f", 0.2424, 0.0309, 0.6309]], "relaxed_in": "r²SCAN+U (U = 2.7 eV on Mo)", "starting_structure": "a calculated one from the Alexandria database"}, "ground_state": {"method": "r²SCAN+U", "program": "dft", "energy_above_hull_meV_per_atom": 58, "magnetic_order": "ferromagnetic", "kind_of_order_is_decided_in_this_method": false}, "notes_on_the_results": {"notes": ["Every transition is moved up by 0.23 eV, which makes the least direct gap 1.55 eV, as in HSE06. The band gap in HSE06 is 1.51 eV, and without phonons nothing is absorbed between the two.", "The transition across r²SCAN+U's least direct gap, at the zone-boundary point k = (0.5, 0.5, 0), is forbidden or nearly so: its Kane energy 2|p|²/m is under 0.01 eV. The first transition at that point whose mean Kane energy is 1 eV or more lies 1.54 eV higher.", "Some polarisation reaches 1 per μm at 1.78 eV, and at 2.57 eV all of them do, a spread of 0.79 eV. The first polarisation lies nearly perpendicular to the bc plane and the last at 3° from c, 83° apart.", "Up to 9 eV, the mean ε₂, smoothed, has peaks of 7.0 at 4.0 eV and 6.1 at 6.2 eV.", "Light of 589 nm lies above the direct gap, so the index there is the real part of a complex one, which we haven't tested and which can change fast with the wavelength. The mean index rises by 0.2192 from 656 to 486 nm, for an Abbe number of 8.0, which doesn't count, since the crystal absorbs at or near those wavelengths.", "Sunlight (AM1.5G) offers 28.7 mA/cm² above the band gap of 1.51 eV, of which a film 500 nm thick on a mirror, with no reflection at its front, absorbs 16.8. With only the radiative loss of a perfect absorber with that gap, a film's efficiency would be 18.5%.", "HSE06 can hold up moments and open a false gap in a compound of a 4d or 5d metal that is really a metal, as many ruthenates and molybdates are.", "The remaining notes are on the crystal's structure and ground state.", "The magnetic order is undecided, since the lowest states are too close to rank with confidence.", "The gap depends on the order: in r²SCAN+U and on the same k-points, another state, with opposed spins and no net moment, has a gap that is 0.33 eV wider."]}, "run_times": {"this_property": ["HSE06 single point with band energies (14 atoms, 45 k-points, bands at 12 k-points, spin-polarised): 30 s on 16 vCPUs (AMD EPYC).", "PBEsol+U single point, 2 runs (14 atoms, 16 k-points, spin-polarised): 4 to 5 s each on 4 vCPUs (AMD EPYC 9R45).", "PBEsol+U search for the lowest filling of the orbitals (14 atoms, 16 k-points, spin-polarised, light settings): 69 s on 4 vCPUs (Intel Xeon Platinum 8488C).", "HSE06 single point with band energies (14 atoms, 45 k-points, bands at 12 k-points, spin-polarised): 3.3 min on 16 vCPUs (AMD EPYC).", "r²SCAN+U single point with independent-particle optics, 2 runs (14 atoms, 288 k-points, spin-polarised): 59 s (1 k-point for the optics, 38 empty bands) and 6.0 min (59 empty bands) on 16 vCPUs (AMD EPYC).", "Together these used 3.0 vCPU-hours."]}}